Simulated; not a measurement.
{"formula": "PdTeSe4", "space_group": "C2/m", "property": "relaxed structure and formation energy", "method": {"name": "r²SCAN+rVV10", "program": "dft"}, "notes": ["A learned potential took the relaxation's first steps, and DFT finished it. No distortion of lower symmetry was looked for, except any that an order of spins or orbitals brings, so the crystal may be unstable against one.", "The values with spin–orbit coupling rest on a further run, with no atom moved. All the others leave it out.", "The hull is built from a list of measured and predicted phases of these elements, in the same method. Most of those were relaxed by a learned potential and then loosely by DFT, which in a few left the potential's cell as it was.", "In our tests the cohesive energies of 22 transition metals missed by 0.4 eV per atom on average, and a compound carries its elements' errors in proportion.", "The states at the Fermi level are averaged over about 0.1 eV.", "A label such as Se1 counts that element's sites, in the structure's order.", "The formation energy is relative to fcc Pd (ferromagnetic in r²SCAN+rVV10, unlike the real metal; the moments lower that metal by about 10 meV per Pd atom), trigonal Te and trigonal Se.", "Our list of phases has no other structure of this formula, so none was compared."], "values": {"formation_energy_eV_per_atom": -0.113, "energy_above_hull_meV_per_atom": 57, "cohesive_energy_eV_per_atom": 3.07, "band_gap_eV": 0.0, "states_at_fermi_level_per_eV_per_atom": 0.1, "unenhanced_sommerfeld_coefficient_mJ_per_K2_per_mol_of_atoms": 0.23, "density_g_per_cm3": 6.11, "volume_Å3_per_atom": 24.91, "magnetic_order": "none", "formation_energy_with_spin_orbit_eV_per_atom": -0.111, "band_gap_with_spin_orbit_eV": 0.0, "states_at_fermi_level_with_spin_orbit_per_eV_per_atom": 0.1, "dimensions_of_bonding": 3, "is_polar": false, "nearest_neighbours_Å": {"Se–Se": 2.43, "Pd–Se": 2.49, "Te–Se": 2.81}, "neighbours": {"Pd": "6 Se (4 at 2.49 and 2 at 3.06 Å) [PdSe₄ square, angles 82 to 98°]", "Te": "4 Se at 2.81 Å [TeSe₄ square, angles 84 to 96°]", "Se1": "1 Se at 2.43 Å, 2 Te at 2.81 Å and 1 Pd at 3.06 Å", "Se2": "1 Se at 2.43 Å and 2 Pd at 2.49 Å"}, "shortest_distances_of_other_pairs_Å": {"Pd–Pd": 3.76}, "lowest_mixture_of_other_formulas": [{"formula": "PdTeSe", "space_group": "P3m1", "share_of_atoms": 0.5, "formation_energy_eV_per_atom": -0.34, "structure_is_from": "the Materials Project"}, {"formula": "Se", "share_of_atoms": 0.5}], "energy_above_that_mixture_meV_per_atom": 57}, "structure": {"cell": {"a": 11.629, "b": 3.756, "c": 8.367, "beta": 125.11}, "sites": [["Pd", "2a", 0, 0, 0], ["Te", "2d", 0, 0.5, 0.5], ["Se", "4i", 0.1527, 0, 0.8008], ["Se", "4i", 0.3529, 0, 0.7804]], "relaxed_in": "r²SCAN+rVV10", "before_relaxation": {"source": "a calculated one from the Alexandria database", "space_group": "C2/m", "cell": {"a": 12.03, "b": 3.821, "c": 8.787, "beta": 126.18}, "sites": [["Pd", "2a", 0, 0, 0], ["Te", "2d", 0, 0.5, 0.5], ["Se", "4i", 0.1548, 0, 0.7903], ["Se", "4i", 0.3571, 0, 0.7893]]}}, "notes_on_the_results": {"notes": ["Through its 6 Se, Pd shares edges with 2 Pd, and corners with 4 Te. Through its 4 Se, Te shares edges with 2 Te, and corners with 4 Pd.", "No lower state came from starting with parallel spins.", "It has no gap, as the valence and conduction bands overlap, by at least 0.31 eV.", "With spin–orbit coupling it has no gap, as the valence and conduction bands overlap by at least 0.31 eV. Without it there is none, as they overlap by at least 0.31 eV. The two overlaps come from different k-points, so a change in them needn't all be the coupling's."], "on_the_method": {"known_error": "On compounds with a large volume per atom in our tests, it missed measured formation enthalpies by 0.06 eV per atom and volumes by 1.7% on average. Its competing phases and elements may have used any of our builds. Put on one zero, their energies agreed within 0.13 meV per atom in nine of ten, but about one magnetic run in fifty ended in another state."}}, "run_times": {"relaxation_and_ground_state": ["The learned potential PET-MAD, first guess at the structure, which DFT may not use (6 atoms): 12 s on 4 vCPUs (AMD EPYC).", "r²SCAN+rVV10 single point, 2 runs (6 atoms): 10 s (60 k-points, spin-polarised) and 10 s (240 k-points, light settings) on 4 vCPUs (AMD EPYC).", "r²SCAN+rVV10 single point, 2 runs (6 atoms, 240 k-points, spin-polarised, light settings): 6 s each on 16 vCPUs (AMD EPYC).", "r²SCAN+rVV10 relaxation, 3 runs (6 atoms): from 12 s (120 k-points, 11 steps) to 20 s (540 k-points, 9 steps) on 16 vCPUs (AMD EPYC), summing to 48 s.", "r²SCAN+rVV10 single point with band energies, 3 runs (6 atoms, 300 k-points): from 7 s (bands at 63 k-points) to 18 s (bands at 1,434 k-points) on 16 vCPUs, summing to 40 s.", "r²SCAN+rVV10 single point with band energies (6 atoms, 300 k-points, bands at 30 k-points): 15 s on 4 vCPUs (AMD EPYC).", "r²SCAN+rVV10 single point with density of states (6 atoms, 135 k-points, 1,080-point k-mesh for the density of states): 11 s on 16 vCPUs (AMD EPYC).", "r²SCAN+rVV10+SOC single point with density of states (6 atoms, 135 k-points, 1,080-point k-mesh for the density of states): 25 s on 16 vCPUs (AMD EPYC).", "r²SCAN+rVV10+SOC single point with band energies (6 atoms, 135 k-points, bands at 14 k-points): 10 s on 16 vCPUs (AMD EPYC).", "Together these used 42 vCPU-minutes."]}}